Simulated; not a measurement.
{"formula": "Fe2HfSi", "space_group": "Fm-3m", "property": "relaxed structure and formation energy", "method": {"name": "r²SCAN", "program": "dft", "known_error": "On alloys and other crystals with few anions or none in our tests, it missed measured formation enthalpies by 0.05 eV per atom and volumes by 1.5% on average. Its competing phases and elements may have used any of our builds. Put on one zero, their energies agreed within 0.13 meV per atom in nine of ten, but about one magnetic run in fifty ended in another state."}, "notes": ["A learned potential took the relaxation's first steps, and DFT finished it. No distortion of lower symmetry was looked for, except any that an order of spins or orbitals brings, so the crystal may be unstable against one.", "The values with spin–orbit coupling rest on a further run, with no atom moved. All the others leave it out.", "The hull is built from a list of measured and predicted phases of these elements, in the same method. Most of those were relaxed by a learned potential and then loosely by DFT, which in a few left the potential's cell as it was.", "In our tests the cohesive energies of 22 transition metals missed by 0.4 eV per atom on average, and a compound carries its elements' errors in proportion.", "The formation energy is relative to ferromagnetic bcc Fe, hcp Hf and diamond Si.", "Our list of phases has no other structure of this formula, so none was compared.", "r²SCAN puts the magnetic metals Cr, Fe and Co too low in energy beside many of their compounds, so one that has been made can seem unstable, most of all where that element is among its competing phases. In our tests, the formation energies of CoSb, Co₂P, Zr₂Co, HfCo₂, FeGe, FeSi and Cr₃Si lay about 0.1 to 0.2 eV per atom above measured ones, but those of Pt's alloys with Cr or Fe (CrPt₃, FePt, FePt₃ and Fe₃Pt) lay about as far below.", "In an intermetallic compound, boride, carbide or silicide of a transition metal, the gap in r²SCAN can be too wide as well as too narrow."], "structure": {"cell": {"a": 5.854}, "sites": [["Fe", "8c", 0.25, 0.25, 0.25], ["Hf", "4a", 0, 0, 0], ["Si", "4b", 0.5, 0.5, 0.5]], "relaxed_in": "r²SCAN", "before_relaxation": {"source": "a calculated one from the Alexandria database", "space_group": "Fm-3m", "cell": {"a": 5.893}, "sites": [["Fe", "8c", 0.25, 0.25, 0.25], ["Hf", "4a", 0, 0, 0], ["Si", "4b", 0.5, 0.5, 0.5]]}}, "values": {"formation_energy_eV_per_atom": -0.325, "energy_above_hull_meV_per_atom": 189, "cohesive_energy_eV_per_atom": 5.41, "band_gap_eV": 0.76, "gap_is_direct": false, "least_direct_gap_eV": 0.81, "density_g_per_cm3": 10.54, "volume_Å3_per_atom": 12.54, "magnetic_order": "none", "formation_energy_with_spin_orbit_eV_per_atom": -0.331, "band_gap_with_spin_orbit_eV": 0.73, "least_direct_gap_with_spin_orbit_eV": 0.77, "dimensions_of_bonding": 3, "is_polar": false, "nearest_neighbours_Å": {"Fe–Hf": 2.53, "Fe–Si": 2.53}, "neighbours": {"Fe": "4 Si at 2.53 Å, 4 Hf at 2.53 Å and 6 Fe at 2.93 Å", "Hf": "8 Fe at 2.53 Å and 6 Si at 2.93 Å", "Si": "8 Fe at 2.53 Å and 6 Hf at 2.93 Å"}, "lowest_mixture_of_other_formulas": [{"formula": "HfFeSi", "space_group": "Pnma", "share_of_atoms": 0.75, "formation_energy_eV_per_atom": -0.685, "structure_is_from": "our own calculations"}, {"formula": "Fe", "share_of_atoms": 0.25}], "energy_above_that_mixture_meV_per_atom": 189}, "notes_on_the_results": {"notes": ["The relaxed crystal is itself among the listed phases, one built by analogy with a form of Fe₂TiSi.", "No moments survive from a start with parallel spins.", "The band gap is indirect, from Γ to X. The least direct gap lies at Γ."]}, "run_times": {"relaxation_and_ground_state": ["The learned potential PET-OMat, first guess at the structure, which DFT may not use (4 atoms): 11 s on 4 vCPUs (AMD EPYC).", "r²SCAN single point, 4 runs (4 atoms): from 4 s (1,024 k-points) to 12 s (6×6×6 k-mesh, spin-polarised) on 4 vCPUs, summing to 25 s.", "r²SCAN relaxation (4 atoms, 7×7×7 k-mesh, 5 steps): 9 s on 4 vCPUs (Intel Xeon).", "r²SCAN single point with band energies, 2 runs (4 atoms, 432 k-points): 6 s (bands at 97 k-points) and 6 s (bands at 11 k-points) on 4 vCPUs.", "r²SCAN+SOC single point with band energies (4 atoms, 6×6×6 k-mesh, bands at 8 k-points): 7 s on 4 vCPUs (Intel Xeon).", "Together these used 4.3 vCPU-minutes."]}}